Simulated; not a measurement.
{"formula": "Ni15ZnGe4", "space_group": "P4/mmm", "property": "orbital make-up of the electronic states", "method": {"name": "r²SCAN, with Löwdin's projections of the states", "program": "our DFT code", "known_error": "In our tests on 61 crystals, our DFT code and VASP agreed within 0.05 eV on a centre and 1 point on a share nine times in ten, but another choice of orbitals often changes a share by 10 to 60% of itself, and typically moves a centre by 0.1 eV, or by 0.3 for an early metal's d and 0.7 for a metal's p."}, "notes": ["Our DFT code projects the states on free atoms' orbitals, made orthogonal by Löwdin's method, and our own script averages over energy, so counts and shares are approximate.", "A shell's centre is the mean energy of the middle 80% of its filled states, over all its element's atoms, and its marks are the means around their 10% and 90% points. Its count includes its share of the bonds, so a formally empty shell has one too.", "In our tests against measurement (in arXiv:1505.05245 and arXiv:2007.11150), r²SCAN put the d states of Zn and Cd 1.6 to 3.2 eV too high.", "Energies are from the Fermi level, and states are counted down to −12 eV, or −17 for Zn 3d, Ge 4s and Ge 4p. A shell may have gaps between its marks, so its centre is a mean and needn't be a level. Weight in a distant band can pull a mark far out, and the centre too.", "Densities of states are of both spins, and are converged to about 5%, except beside narrow peaks and in dips. Those at the Fermi level are averaged over about 0.1 eV, so beside a steep edge they take in its tail.", "The rest of the states lies in shells that aren't named, such as most elements' outer s, or in no orbital, as between the atoms. Most metals' empty p shells aren't projected on, so their neighbours' counts and shares take in part of that weight.", "The remaining notes are on the crystal's structure and ground state.", "r²SCAN can give a metal moments that are too large, or that the real one lacks, and can choose the wrong order."], "caution": "The crystal's structure or ground state is in some doubt; see the notes after the results.", "values": {"filled_shells": {"Ni 3d": {"electrons_per_atom": 8.9, "centre_eV": -2.0, "lower_mark_eV": -4.0, "upper_mark_eV": -0.7}, "Zn 3d": {"electrons_per_atom": 10.0, "centre_eV": -7.18, "lower_mark_eV": -7.4, "upper_mark_eV": -6.4}, "Ge 4s": {"electrons_per_atom": 1.5, "centre_eV": -9.78, "lower_mark_eV": -11.8, "upper_mark_eV": -3.2}, "Ge 4p": {"electrons_per_atom": 3.1, "centre_eV": -4.96, "lower_mark_eV": -7.4, "upper_mark_eV": -2.3}}, "states_at_the_fermi_level_per_eV_per_atom": 0.54, "mean_states_per_eV_per_atom_in_ranges_from_the_fermi_level": {"−1.5 to 0 eV": 2.0, "−0.3 to 0 eV": 0.68, "0 to 0.3 eV": 0.45, "0 to 1.5 eV": 0.45}, "shares_at_the_fermi_level_percent": {"Ni 3d": 91, "Ge 4p": 3, "Ge 4s": 1, "the rest": 5}, "states_at_the_fermi_level_per_eV_per_atom_of_its_element": {"Ni 3d": 0.66, "Zn 3d": 0.011, "Ge 4s": 0.017, "Ge 4p": 0.092}}, "structure": {"cell": {"a": 3.533, "c": 17.677}, "sites": [["Ni", "1a", 0, 0, 0], ["Ni", "2e", 0, 0.5, 0.5], ["Ni", "2g", 0, 0, 0.2013], ["Ni", "2g", 0, 0, 0.4003], ["Ni", "4i", 0, 0.5, 0.1005], ["Ni", "4i", 0, 0.5, 0.3001], ["Zn", "1c", 0.5, 0.5, 0], ["Ge", "2h", 0.5, 0.5, 0.1982], ["Ge", "2h", 0.5, 0.5, 0.3998]], "relaxed_in": "r²SCAN", "starting_structure": "a calculated one from the Alexandria database"}, "ground_state": {"method": "r²SCAN", "program": "our DFT code", "energy_above_hull_meV_per_atom": 5, "magnetic_order": "ferromagnetic", "kind_of_order_is_decided_in_this_method": false}, "notes_on_the_results": {"notes": ["Within 1.5 eV of the Fermi level the density of states, per eV and atom and averaged over about 0.1 eV, is highest (3.20) at −1.30 eV. It stays above half of that from −1.63 to −0.63 eV, which reaches beyond those 1.5 eV. Within 1.5 eV of the Fermi level it is lowest (0.33) at the upper end of that range.", "The remaining notes are on the crystal's structure and ground state.", "The magnetic order is undecided, since the lowest states are too close to rank with confidence."]}, "run_times": {"this_property": ["Our DFT code, r²SCAN single point with density of states (20 atoms, 300 k-points, 1,444-point k-mesh for the density of states, spin-polarised): 4.1 min on 16 vCPUs (Intel Xeon)."]}}